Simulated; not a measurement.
{"formula": "NiInNbSe3", "space_group": "P2_1/m", "property": "optical response and colour of a metal", "method": {"name": "r²SCAN", "program": "dft", "known_error": "In our tests on 21 metals, its reflectance near 633 nm missed the measured one by 4 percentage points in the median, but by 19 to 28 in copper, TiN and AuAl₂, and in an earlier test by 38 in VN."}, "notes": ["The spectrum is that of independent particles, without local fields or spin–orbit coupling. The free electrons' damping isn't calculated, but taken as 0.1 eV. The transitions between bands are smeared by 0.1 eV, and their lifetimes, which would smooth peaks and dips, are left out.", "A reflectance is a flat surface's at normal incidence, and the colour is that of its mirror reflection in daylight. They and ε are means over polarisations. The film is free-standing and has that mean ε, and the sunlight is AM1.5G. The sphere is far smaller than the wavelength, and a value for a range is a mean over photon energy."], "caution": "Some of these results are doubtful; see the notes after them.", "values": {"unscreened_plasma_energy_of_free_electrons_eV": null, "polarisation_of_plasmon_and_onset": "none, as they are those of the mean ε", "lowest_plasmon_eV": null, "interband_onset_eV": null, "reflectance_percent": {"450 nm": 42, "550 nm": 44, "633 nm": 41, "650 nm": 40}, "permittivity_at_633_nm": {"ε1": 15, "ε2": 11}, "interband_ε2": {"0.5 eV": 15, "0.75 eV": 8.2, "1 eV": 6.5, "1.25 eV": 9.4, "1.5 eV": 8.5, "2 eV": 12, "3 eV": 12, "5 eV": 10}, "colour_CIELAB": {"L*": 71, "a*": -2, "b*": 0, "C*": 2}, "sunlight_absorbed_by_an_opaque_piece_percent": 60, "daylight_through_a_10_nm_film_percent": 29, "width_of_hyperbolic_range_eV": 0.0, "absorption_of_a_small_sphere_in_water_um2_per_um3": {"400 to 700 nm": 10, "700 to 1350 nm": 3.4}, "mean_interband_ε2_from_800_to_2500_nm": 8.7}, "structure": {"cell": {"a": 8.204, "b": 3.608, "c": 9.935, "beta": 111.65}, "sites": [["Ni", "2e", 0.0238, 0.25, 0.1095], ["In", "2e", 0.4625, 0.25, 0.7893], ["Nb", "2e", 0.9641, 0.25, 0.6846], ["Se", "2e", 0.1761, 0.25, 0.9424], ["Se", "2e", 0.2661, 0.25, 0.3306], ["Se", "2e", 0.8323, 0.25, 0.3853]], "relaxed_in": "r²SCAN", "starting_structure": "a calculated one from the Alexandria database"}, "ground_state": {"method": "r²SCAN", "program": "dft", "energy_above_hull_meV_per_atom": 78, "magnetic_order": "none"}, "notes_on_the_results": {"notes": ["In this method it is a semimetal, whose few free carriers depend on how the Fermi level is smeared. Their plasma energy comes out about 0.5 eV (0.8 along b, 0.4 at 6° from c and 0.3 nearly perpendicular to the bc plane), which is too rough to count as a value, and the plasmon gets none either.", "Up to 8 eV, the mean ε₂ of the transitions between bands has a local peak of 15 at 2.3 eV. It is already over 1 at 0.3 eV, the lowest energy that is looked at, so no onset is given.", "At 633 nm, depending on the polarisation, the reflectance runs from 34 to 44%, a contrast of 10 points.", "The absorption of a small sphere of it in water has no strong, clear peak between 0.5 and 5 eV, but rises to 48 μm² per μm³ by 5 eV. The sphere's plasmon needs ε₁ near −3.5 and a small ε₂.", "From 4.23 eV to 5.22 eV, ε₁ is negative for one polarisation and positive for another, and that is the widest of several such stretches. But to count as hyperbolic it has to be larger in size than ε₂ in both, and no such range is 0.05 eV wide. Within that stretch it comes nearest at 4.48 eV, where ε is −1.2 + 8.8i along b and 5.0 + 12i at 40° from a.", "The remaining notes are on the crystal's structure and ground state.", "The ground state's bands, in r²SCAN, touch or overlap only slightly, and that functional can close a real gap."]}, "run_times": {"this_property": ["r²SCAN single point with independent-particle optics (12 atoms, 240 k-points, 120-point k-mesh for the optics, 189 bands, k·p interpolation between the k-points): 31 s on 16 vCPUs (AMD EPYC)."]}}